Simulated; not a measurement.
{"formula": "Sr2HfIrO6", "space_group": "C2/m", "property": "lattice thermal conductivity", "of": {"temperature_K": 300}, "method": {"name": "harmonic phonons by finite displacements in r²SCAN", "program": "Our DFT code for the forces and phonopy 4.13 for the interpolation, with our own scripts for the force constants and sums", "known_error": "In our tests of r²SCAN, 11 of 136 crystals with a measured structure had an imaginary mode, and in 7 crystals whose lowest mode was at 20i to 73i cm⁻¹, VASP's lay within 9 cm⁻¹ of it."}, "notes": ["The electrons are smeared by 0.15 eV, which weakens any anomaly that comes from the Fermi surface.", "The k-points can move a metal's low modes far: in our tests a denser mesh raised one by half in one metal, and made a large imaginary one real in another.", "The spectrum is that of this magnetic state, and weak moments that the real metal lacks could hide an instability.", "Wavevectors q are in the reciprocal axes of the conventional cell.", "The values leave out spin–orbit coupling.", "The remaining notes are on the crystal's structure and ground state.", "Without a U, r²SCAN can turn an insulating oxide or halide with moments into a metal.", "The magnetic orders were compared without spin–orbit coupling, which is strong on Ir, and can change which is lowest.", "r²SCAN can give a metal moments that are too large, or that the real one lacks, and can choose the wrong order."], "caution": "Some of these results are doubtful; see the notes after them.", "structure": {"cell": {"a": 9.818, "b": 5.661, "c": 5.719, "beta": 125.49}, "sites": [["Sr", "4i", 0.2487, 0, 0.745], ["Hf", "2a", 0, 0, 0], ["Ir", "2d", 0, 0.5, 0.5], ["O", "4i", 0.2539, 0, 0.1982], ["O", "8j", 0.0294, 0.2536, 0.2825]], "relaxed_in": "r²SCAN", "starting_structure": "a calculated one, made by putting other elements into a structure from the Materials Project or the Crystallography Open Database and relaxing it with the learned potential PET-OMat"}, "values": {"conductivity_W_per_m_K": null}, "ground_state": {"method": "r²SCAN", "program": "our DFT code", "energy_above_hull_meV_per_atom": 5, "magnetic_order": "ferromagnetic"}, "notes_on_the_results": {"notes": ["No conductivity was calculated, since the Boltzmann equation needs every phonon to be real.", "There are imaginary modes at 1 of the 6 wavevectors that were calculated. The lowest calculated mode is 45i cm⁻¹ at the zone-boundary point q = (1, 0, 0). It has 63% of its kinetic energy on O and 37% on Sr. O moves furthest. So in r²SCAN the crystal would distort at 0 K, but that functional can invent such a mode in a magnetic metal. In our test it gave a stable ferromagnet (hcp Co) a mode of about 250i cm⁻¹ in two codes, where PBEsol has a real one at 266 cm⁻¹.", "The remaining notes are on the crystal's structure and ground state.", "Spin–orbit coupling takes the ground state's largest spin moment from 0.46 to 0.24 μB."]}, "run_times": {"this_property": ["Our DFT code, r²SCAN single point, 97 runs (spin-polarised): from 22 s (10 atoms, 8×8×8 k-mesh) to 4.0 min (20 atoms, 720 k-points) on 16 vCPUs, summing to 2.1 h.", "phonopy, phonon spectrum and thermal properties from given force constants (10 atoms): 2 s on 4 vCPUs (AMD EPYC).", "phonopy, phonon density of states from given force constants (10 atoms): 1 s on 4 vCPUs (AMD EPYC).", "Together these used 33 vCPU-hours."]}}